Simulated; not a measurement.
{"material": "amorphous B₆₉Ca₂₁Si₁₀ oxide", "nominal_atomic_percent": {"B": 28.22, "Ca": 8.59, "O": 59.1, "Si": 4.09}, "how_its_cells_were_made": "The learned potential PET-MAD-S 1.6 cooled 6 melts of about 99 atoms (starting temperature 2900 to 3200 K) at 81 to 89 K/ps, with its pressure corrected to DFT's, to 45% of their starting temperature, and then to 300 K in a few ps. VASP, in r²SCAN+rVV10 without spin, then relaxed each glass's atoms and volume at 0 K. Springs kept the hot anions from pairing. So fast a quench leaves more disorder than a real glass has, and the composition may really crystallise or unmix.", "caution": "Some of these results are doubtful; see the notes after them.", "cell": "Number 6 of 6. One cell's values scatter about the glass's.", "atoms_in_the_cell": {"B": 28, "Ca": 8, "O": 58, "Si": 4}, "structure": {"method": "A learned potential's quench, last relaxed in r²SCAN+rVV10 by our DFT code.", "cubic_cell_side_angstrom": 10.432, "positions_angstrom": {"B": [[0.36, 7.92, 7.26], [5.2, 1.36, 7.65], [3.85, 1.13, 3.66], [1.51, 3.15, 0.51], [7.54, 9.49, 4.64], [2.57, 4.73, 5.49], [9.57, 9.72, 0.93], [1.79, 7.19, 5.41], [7.82, 6.18, 1.74], [8.89, 2.52, 6.13], [9.87, 5.59, 8.85], [10.09, 1.48, 10.18], [2.29, 5.77, 0.98], [5.25, 10.36, 5.45], [0.72, 2.92, 4.81], [7.86, 3.73, 1.71], [9.63, 0.03, 4.17], [8.49, 0.86, 8.1], [8.18, 8.52, 2.62], [1.6, 0.66, 4.09], [6.02, 3.7, 1.14], [6.21, 6.47, 5.15], [7.97, 4.72, 5.26], [9.86, 6.53, 5.62], [7.33, 9.34, 9.49], [5.53, 0.62, 10.2], [9.36, 2.3, 3.11], [3.26, 8.95, 9.45]], "Ca": [[7.07, 5.63, 9.15], [0.62, 3.42, 8.05], [2.01, 8.69, 2.2], [0.16, 5.36, 2.99], [5.87, 8.63, 7.28], [5.1, 7.78, 0.67], [2.9, 6.14, 8.39], [5.62, 3.18, 4.52]], "O": [[0.48, 6.8, 4.79], [9.01, 1.22, 3.88], [1.61, 1.8, 4.78], [7.66, 10.24, 8.31], [9.7, 7.19, 6.8], [4.6, 9.11, 5.25], [6.86, 7.25, 5.96], [0.76, 5.61, 8.61], [2.52, 6.01, 5.95], [2.92, 9.43, 0.11], [2.46, 2.19, 0.71], [10.23, 2.72, 6.0], [4.86, 0.99, 4.53], [4.97, 0.29, 6.88], [2.87, 3.69, 8.06], [8.5, 4.98, 1.99], [9.02, 4.66, 8.39], [9.33, 6.59, 9.74], [4.27, 8.41, 2.6], [3.78, 4.04, 5.68], [8.93, 9.53, 4.87], [6.73, 5.15, 4.92], [1.45, 4.17, 4.94], [6.48, 3.64, 2.44], [3.83, 8.32, 8.51], [5.07, 5.18, 7.88], [3.92, 2.29, 2.91], [8.33, 1.59, 6.94], [2.57, 7.81, 4.4], [6.71, 6.31, 1.04], [0.36, 2.7, 10.29], [6.82, 8.08, 9.17], [8.85, 9.6, 2.14], [5.02, 6.65, 4.47], [0.54, 10.24, 3.87], [9.5, 1.35, 8.94], [8.68, 9.19, 10.19], [5.29, 2.62, 7.09], [10.4, 3.09, 3.54], [2.78, 0.25, 3.5], [4.85, 1.01, 0.89], [10.1, 0.59, 0.75], [1.62, 4.45, 0.86], [7.15, 3.7, 0.36], [1.73, 6.48, 1.98], [5.25, 1.26, 9.02], [3.27, 6.2, 0.17], [0.18, 8.66, 0.73], [7.97, 3.35, 5.46], [6.41, 10.04, 10.4], [9.09, 5.46, 5.21], [4.72, 3.63, 0.76], [8.65, 2.61, 2.01], [0.26, 8.54, 8.49], [1.52, 8.02, 6.59], [6.71, 10.19, 5.42], [8.54, 7.25, 2.3], [7.17, 8.77, 3.53]], "Si": [[3.96, 2.29, 1.26], [4.18, 8.01, 4.14], [4.27, 3.9, 7.32], [9.88, 8.1, 9.82]]}}, "density": {"method": "The volume that VASP's r²SCAN+rVV10 gave after the learned potential's quench.", "known_error": "It was 4% from the measured density (root mean square) in 45 oxide glasses and dense films.", "g_per_cm3": 2.43}, "thermal_conductivity": {"method": "Calculated by the harmonic theory of Allen and Feldman, in r²SCAN+rVV10 without spin, by our plane-wave PAW DFT code. That relaxed the cell's atoms again at its volume, to 0.003 eV/Å, and found its force constants by perturbation theory, at 500 eV and Γ. They were interpolated to 4×4×4 wavevectors, with the long-ranged forces of the Born charges. A mode's diffusivity sums its couplings to the others by the heat flux, and we gave that sum's delta function a Gaussian's standard deviation of 1.8 meV, which is four spacings of the lower half of the modes. The modes have Bose–Einstein statistics, and the structure is frozen at every temperature. Anharmonicity, the long free paths of sound waves, any electrons' heat and a film's interfaces are left out.", "known_error": "It usually reads low, and it failed its check on films. For about 55 bulk oxide glasses at room temperature, it gave a median 0.8 of the measured value, and 0.65 to 1.1 for eight in ten. About a quarter of those were measured as diffusivities, which we multiplied by our own heat capacities. For 19 oxide and nitride films the median was 0.8 too, but that range was 0.5 to 1.6, and it predicted the changes between one laboratory's films no better than assuming none. In–Zn and In–Ga–Zn oxides read 0.45 to 0.75, and no oxide of Hf or Zr could be checked. Other temperatures are nearly unchecked, and the cold values can be much lower still, as Si₃N₄'s was at 100 K.", "at_300_k_w_per_m_k": 0.761, "along_x_y_and_z_at_300_k_w_per_m_k": [0.833, 0.803, 0.646], "by_temperature_w_per_m_k": {"100 K": 0.397, "150 K": 0.53, "200 K": 0.625, "250 K": 0.7, "300 K": 0.761, "400 K": 0.855, "500 K": 0.921, "600 K": 0.969}}, "dielectric_response": {"method": "Perturbation theory in r²SCAN+rVV10 by our DFT code, on a shifted 2×2×2 mesh, with the ions' part from the harmonic modes at Γ. One soft mode can dominate that part in a cell.", "known_error": "These weren't themselves checked against measurements. In 356 oxide cells both constants were a median 2% above those of a method in VASP, whose static constant erred by about 25% against measured oxides. That one was 1.6 to 1.8 times too high for five of nine films with much La or Zr, and only 0.4 to 0.6 of the four highest measured constants, those of Nb₂O₅, SrTa₂O₆, LaLuO₃ and a bismuth borate.", "electronic_dielectric_constant": 2.51, "static_dielectric_constant": 5.8, "mean_born_charges_e": {"B": 2.27, "Ca": 2.37, "O": -1.64, "Si": 3.14}}, "notes_on_the_results": {"caution": ["In this cell, as last relaxed in r²SCAN+rVV10 by our DFT code, boron has only two neighbours within 2 Å at 1 of 28 sites. The learned potential's fast quench often leaves such atoms, which a real glass needn't have. In r²SCAN+rVV10, cells with them typically have a harmonic mode at 1,800 to 2,100 cm⁻¹, which cells without them lack."]}, "run_times": ["r²SCAN+rVV10 relaxation, perturbation theory with a field and Allen–Feldman sums in our DFT code (98 atoms): 354 s on 16 vCPUs (AMD EPYC)."]}